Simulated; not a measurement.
{"formula": "GaAlO3", "space_group": "Pna2_1", "property": "band gap under pressure", "method": {"name": "r²SCAN, from cells of slightly less and more volume with the shape and atoms relaxed, at 0 K", "program": "dft", "known_error": "In our tests of r²SCAN on nine mostly stiff crystals without moments, the gap's dE/d ln V was on average 1.0 eV from the measured one and its dE/dP 7 meV per GPa, though a soft crystal's error per GPa can be many times that."}, "notes": ["The remaining notes are on the crystal's structure and ground state.", "The gap in r²SCAN is typically 20 to 30% too narrow, by our tests."], "structure": {"cell": {"a": 4.931, "b": 8.504, "c": 9.164}, "sites": [["Ga", "4a", 0.1726, 0.032, 0], ["Ga", "4a", 0.19, 0.3516, 0.2147], ["Al", "4a", 0.171, 0.3457, 0.7979], ["Al", "4a", 0.1863, 0.6634, 0.9933], ["O", "4a", 0.0064, 0.173, 0.8577], ["O", "4a", 0.009, 0.4894, 0.3686], ["O", "4a", 0.0236, 0.824, 0.8801], ["O", "4a", 0.1439, 0.3354, 0.604], ["O", "4a", 0.1572, 0.6706, 0.629], ["O", "4a", 0.1568, 0.0072, 0.5977]], "relaxed_in": "r²SCAN", "starting_structure": "a calculated one from the Materials Project"}, "values": {"gap_slope_with_pressure_meV_per_GPa": 46.8, "gap_slope_with_log_volume_eV": -9.81, "least_direct_gap_slope_with_log_volume_eV": -9.81, "hydrostatic_bulk_modulus_GPa": 210}, "ground_state": {"method": "r²SCAN", "program": "dft", "energy_above_hull_meV_per_atom": 27, "band_gap_eV": 4.35, "magnetic_order": "none"}, "notes_on_the_results": {"notes": ["With 2% less and more volume (steps of 0.02 in ln V), and the shape and atoms relaxed, the pressure changes by +4.38 and −4.01 GPa, which is a bulk modulus of 210 GPa. Each 1% of volume changes a by 0.30%, b by 0.34% and c by 0.36%.", "The r²SCAN gap changes by +198 meV when squeezed and by −195 meV when stretched, so dE/d ln V is −9.81 eV and dE/dP is 46.8 meV per GPa.", "The gap stays direct, so the least direct gap has nearly the same slope."]}, "run_times": {"this_property": ["r²SCAN relaxation in a fixed cell, 6 runs (40 atoms, 108 k-points): from 35 s (3 steps) to 69 s (5 steps) on 16 vCPUs (AMD EPYC), summing to 5.6 min.", "r²SCAN single point with band energies, 3 runs (40 atoms, 24 k-points, bands at 46 k-points): 25 to 28 s each on 16 vCPUs (AMD EPYC), summing to 80 s.", "Together these used 1.8 vCPU-hours."]}}